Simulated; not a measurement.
{"material": "amorphous Hf₀.₆Pr₀.₄O₁.₃₁N₀.₃₃ on monolayer MoSe₂", "family": "amorphous insulators on monolayer channels", "design": {"channel": "MoSe2", "host": "Hf", "guest": "Pr", "share": 0.4, "nitrogen": 0.2}, "what": "one periodic stack of amorphous Hf₀.₆Pr₀.₄O₁.₃₁N₀.₃₃ and monolayer MoSe₂, with two interfaces", "formula": "Hf27Mo12Pr18H8N16O61Se24", "method": "A stack is periodic, with one perfect trigonal prismatic sheet of 12 formula units between the two faces of a film of the insulator. The film was melted and quenched alone by the learned potential PET-MAD, with every mass set to 25 u, and four hydrogens on each face, which extra anions balance (two H₂O in an oxide). Restraints kept it within 21 Å, the anions apart, and each hydrogen on an anion near its face. That potential, with D3's dispersion, laid the sheet on the film and set the stack's height. Then r²SCAN+rVV10 relaxed its atoms for up to about eight steps at Γ, and r²SCAN at one other k-point lined up the sheet and the film's middle by the potentials at their atoms. The insulator's edges are medians over 6 cells of the glass alone, which PET-MAD quenched and r²SCAN relaxed. They are from PBE0 with 1/ε∞ of exact exchange, in one snapshot of PET-MAD's zero-point and 300 K vibrations. The sheet is cut from the 2H crystal, as r²SCAN+rVV10 relaxes that. Its edges are the free sheet's in HSE06, each moved as spin–orbit coupling moves r²SCAN's. The code is our DFT code, but for the crystal, the spin–orbit shifts and the glass's ε∞, which are VASP's.", "check_against_measurements": {"summary": "This method failed its check, against 20 barriers for holes by photoemission on MoS₂ and WS₂ of one or more layers. A change of insulator was 1.31 eV off (root mean square), where 0.5 was allowed and predicting no change gives 1.28. The values were 1.0 eV off, and the worst, one each of TiO₂ and ZnO, 2.5 eV. Three changes of channel on silica were 0.95 eV off, against 0.57. Six conduction edges by internal photoemission were from 0.4 eV too low to 1.4 eV too high. These figures are from before hydrogen was tethered to the anions in the melt. The channel's gap, which the barrier for electrons subtracts, is unchecked, as are the density, the permittivity and the bonds.", "properties": {}}, "known_limit": "Where our DFT code holds a lanthanide's 4f shell in the core, it uses pslibrary's PAW files with an added f projector. That projector was set by agreement with VASP, so a repeat in VASP isn't wholly independent.", "caveats": ["The barriers rest on the dipoles of the film's faces, which the potential and the assumed amount of hydrogen set, and the standard errors leave that out. The potential feels no long-range field, and nothing keeps a film unpolarised. So a stack's barriers are for the film's middle, between faces whose own can differ by 2 eV. An insulator that is grown on a sheet may meet it quite differently, and its screening of the sheet's gap isn't included.", "A stack has a gap if r²SCAN gives it over 0.3 eV at its one k-point. The others are averaged in, and the mean is unsound if they are the majority.", "The learned potential treated Pr as La. DFT has Pr with its 4f shell in the core, so the edges leave out any 4f levels.", "By our own rule, a cell is partly crystallised if its cations' strongest Bragg peak is over half a perfect crystal's. Glassy ones have 0.15 to 0.4 of it, and some lie between.", "The hybrid's gaps of these glasses can miss those of real films by about 2 eV either way. Silica's is 9.9 eV against a measured 8.9 (Afanas'ev and Stesmans, 2000).", "The quick quench leaves defects in some films, such as molecules of water, or silicon with under four anions."], "this_stack": {"electron_barrier_ev": 2.603, "hole_barrier_ev": -0.007, "r2scan_gap_at_one_k_point_ev": 0.456}, "mean_of_all_stacks": {"electron_barrier_ev": 2.563, "hole_barrier_ev": 0.029, "percent_with_a_gap": 93.75}, "partly_crystallised": false, "strongest_bragg_peak_of_the_cations": 0.3, "closest_pair_across_without_hydrogen": {"atoms": "Se–O", "angstrom": 2.72}, "hydrogens_on_no_anion": 0, "oxygens_with_two_or_more_hydrogens": 0, "quench_ps": 13.8, "structure_from_learned_potential": {"lattice_angstrom": [[11.46, 0.0, 0.0], [-5.73, 9.924, 0.0], [0.0, 0.0, 24.841]], "sites_fractional": [["Mo", 0.1384, 0.6674, 0.0585], ["Se", 0.8052, 0.3333, 0.9901], ["Se", 0.804, 0.3352, 0.1215], ["Mo", 0.3051, 0.0012, 0.059], ["Se", 0.9742, 0.6696, 0.9906], ["Se", 0.9689, 0.6647, 0.1243], ["Mo", 0.1377, 0.1692, 0.0586], ["Se", 0.808, 0.8354, 0.9921], ["Se", 0.8033, 0.8328, 0.1241], ["Mo", 0.3024, 0.4986, 0.0581], ["Se", 0.9724, 0.168, 0.991], ["Se", 0.9711, 0.1686, 0.125], ["Mo", 0.4714, 0.8355, 0.059], ["Se", 0.1388, 0.5016, 0.9912], ["Se", 0.1367, 0.4997, 0.1247], ["Mo", 0.4697, 0.3333, 0.0557], ["Se", 0.1374, 0.0027, 0.9937], ["Se", 0.1379, 0.0017, 0.1256], ["Mo", 0.6379, 0.668, 0.056], ["Se", 0.3019, 0.3335, 0.9904], ["Se", 0.3064, 0.3344, 0.1243], ["Mo", 0.8057, 0.0021, 0.0581], ["Se", 0.4679, 0.6667, 0.9926], ["Se", 0.4721, 0.6666, 0.1241], ["Mo", 0.636, 0.1661, 0.0569], ["Se", 0.3047, 0.8345, 0.993], ["Se", 0.3044, 0.8344, 0.1261], ["Mo", 0.8043, 0.5021, 0.0557], ["Se", 0.469, 0.1643, 0.9899], ["Se", 0.473, 0.1706, 0.1242], ["Mo", 0.9721, 0.8338, 0.0587], ["Se", 0.6369, 0.5007, 0.9885], ["Se", 0.636, 0.5019, 0.1204], ["Mo", 0.9731, 0.3343, 0.0572], ["Se", 0.6367, 0.9998, 0.9918], ["Se", 0.6389, 0.003, 0.1251], ["O", 0.2896, 0.2799, 0.3989], ["O", 0.2166, 0.1471, 0.7185], ["O", 0.5352, 0.1206, 0.6588], ["Hf", 0.6585, 0.6508, 0.7669], ["O", 0.1686, 0.9096, 0.8793], ["Hf", 0.1442, 0.8013, 0.3262], ["Hf", 0.1324, 0.2978, 0.3724], ["N", 0.0415, 0.311, 0.4843], ["Pr", 0.7418, 0.0308, 0.3948], ["Hf", 0.3712, 0.5587, 0.7181], ["O", 0.1075, 0.6622, 0.3962], ["O", 0.8452, 0.8285, 0.4622], ["O", 0.9834, 0.016, 0.6661], ["Pr", 0.9007, 0.4569, 0.2444], ["N", 0.8844, 0.4132, 0.5235], ["Pr", 0.0078, 0.0649, 0.4864], ["Pr", 0.5946, 0.5301, 0.6222], ["Pr", 0.0243, 0.5747, 0.5845], ["O", 0.4025, 0.3038, 0.6234], ["O", 0.5335, 0.847, 0.4285], ["Hf", 0.3296, 0.07, 0.4384], ["O", 0.6663, 0.1247, 0.3343], ["O", 0.7896, 0.9769, 0.886], ["Hf", 0.1374, 0.7264, 0.8369], ["O", 0.2615, 0.7944, 0.5961], ["N", 0.4706, 0.2518, 0.4797], ["O", 0.6157, 0.598, 0.4597], ["Hf", 0.9789, 0.4893, 0.4445], ["O", 0.6937, 0.721, 0.8409], ["O", 0.1391, 0.6103, 0.4924], ["O", 0.0573, 0.5301, 0.8612], ["Hf", 0.3131, 0.1516, 0.3158], ["O", 0.14, 0.1695, 0.5696], ["Pr", 0.7734, 0.9242, 0.6373], ["Hf", 0.5003, 0.0319, 0.5902], ["N", 0.6597, 0.18, 0.5543], ["O", 0.4421, 0.1191, 0.3723], ["Pr", 0.7914, 0.4402, 0.8558], ["O", 0.4157, 0.9587, 0.7401], ["O", 0.5174, 0.2242, 0.285], ["Pr", 0.7711, 0.2595, 0.6643], ["Hf", 0.4541, 0.4073, 0.4444], ["Pr", 0.5278, 0.7749, 0.8688], ["N", 0.1202, 0.1537, 0.3033], ["O", 0.6822, 0.4138, 0.6749], ["Hf", 0.3293, 0.2283, 0.5492], ["Hf", 0.6409, 0.2755, 0.3636], ["Pr", 0.8947, 0.5774, 0.7266], ["O", 0.659, 0.2126, 0.846], ["O", 0.4076, 0.5587, 0.6379], ["O", 0.9039, 0.1918, 0.609], ["N", 0.3253, 0.9081, 0.4739], ["O", 0.7882, 0.0409, 0.4985], ["Hf", 0.0757, 0.4449, 0.7925], ["O", 0.5643, 0.4117, 0.3737], ["Hf", 0.2318, 0.8037, 0.7148], ["Pr", 0.6185, 0.8003, 0.501], ["O", 0.3812, 0.338, 0.2707], ["Hf", 0.1659, 0.2192, 0.7884], ["O", 0.1711, 0.888, 0.775], ["N", 0.0972, 0.6349, 0.2813], ["O", 0.8474, 0.5674, 0.448], ["O", 0.7089, 0.461, 0.2155], ["O", 0.546, 0.8796, 0.5961], ["Hf", 0.5481, 0.8836, 0.736], ["Hf", 0.0435, 0.941, 0.7262], ["O", 0.1765, 0.0054, 0.3816], ["O", 0.1867, 0.5056, 0.5852], ["Pr", 0.7536, 0.6597, 0.3768], ["O", 0.7334, 0.7414, 0.5722], ["Hf", 0.8703, 0.2289, 0.5329], ["O", 0.2837, 0.5491, 0.4229], ["N", 0.341, 0.2366, 0.829], ["O", 0.9629, 0.7896, 0.3357], ["Hf", 0.2236, 0.4759, 0.5028], ["O", 0.6906, 0.4885, 0.5475], ["N", 0.1951, 0.3908, 0.7398], ["Pr", 0.8054, 0.126, 0.813], ["Hf", 0.1836, 0.5734, 0.3361], ["O", 0.338, 0.0511, 0.5781], ["N", 0.004, 0.0293, 0.7911], ["O", 0.7607, 0.4405, 0.3191], ["O", 0.631, 0.7665, 0.7015], ["O", 0.3341, 0.8058, 0.8606], ["Hf", 0.6804, 0.3314, 0.5057], ["Hf", 0.2051, 0.8844, 0.5362], ["O", 0.473, 0.6752, 0.782], ["O", 0.6218, 0.6142, 0.2947], ["N", 0.5889, 0.9455, 0.8114], ["O", 0.8519, 0.7627, 0.7388], ["O", 0.7218, 0.046, 0.7108], ["N", 0.3323, 0.7928, 0.3475], ["O", 0.7894, 0.8894, 0.3434], ["Pr", 0.4669, 0.9844, 0.2873], ["Hf", 0.8146, 0.6712, 0.5079], ["Pr", 0.4328, 0.0287, 0.8323], ["Pr", 0.9275, 0.8682, 0.8601], ["N", 0.9803, 0.1107, 0.3985], ["Hf", 0.3272, 0.7516, 0.4296], ["Hf", 0.3623, 0.6882, 0.6009], ["O", 0.9543, 0.4671, 0.6641], ["O", 0.2261, 0.4341, 0.3121], ["O", 0.3929, 0.6799, 0.5224], ["Hf", 0.992, 0.9832, 0.3455], ["O", 0.0714, 0.7929, 0.6788], ["O", 0.0249, 0.406, 0.3769], ["O", 0.4987, 0.486, 0.7239], ["N", 0.2657, 0.9754, 0.2811], ["O", 0.0023, 0.759, 0.5408], ["O", 0.0554, 0.2802, 0.8324], ["O", 0.7421, 0.2886, 0.432], ["O", 0.8835, 0.3652, 0.7744], ["O", 0.3648, 0.7336, 0.6885], ["Pr", 0.4581, 0.2506, 0.7055], ["O", 0.8844, 0.2577, 0.2414], ["O", 0.6979, 0.4995, 0.7864], ["Pr", 0.1259, 0.2546, 0.6459], ["O", 0.1975, 0.0444, 0.4989], ["O", 0.9396, 0.6765, 0.838], ["Hf", 0.5934, 0.427, 0.2751], ["N", 0.1431, 0.6408, 0.7624], ["N", 0.3512, 0.3994, 0.5139], ["H", 0.3317, 0.3854, 0.2807], ["H", 0.6571, 0.6965, 0.2746], ["H", 0.1221, 0.1962, 0.2673], ["H", 0.8876, 0.1828, 0.2567], ["H", 0.8128, 0.0201, 0.9208], ["H", 0.3177, 0.2049, 0.8681], ["H", 0.4213, 0.3319, 0.8321], ["H", 0.1876, 0.909, 0.917]]}, "structure_after_r2scan": {"lattice_angstrom": [[11.46, 0.0, 0.0], [-5.73, 9.924, 0.0], [0.0, 0.0, 24.841]], "sites_fractional": [["Mo", 0.0819, 0.6563, 0.0605], ["Se", 0.7484, 0.3247, 0.9925], ["Se", 0.7459, 0.3241, 0.1258], ["Mo", 0.2475, 0.9892, 0.06], ["Se", 0.9156, 0.6576, 0.9938], ["Se", 0.9135, 0.655, 0.127], ["Mo", 0.081, 0.1571, 0.0602], ["Se", 0.7493, 0.8232, 0.9937], ["Se", 0.7463, 0.8223, 0.1272], ["Mo", 0.2474, 0.4894, 0.0597], ["Se", 0.9159, 0.1592, 0.9938], ["Se", 0.9148, 0.1577, 0.1276], ["Mo", 0.4141, 0.8234, 0.0601], ["Se", 0.0811, 0.49, 0.9931], ["Se", 0.0816, 0.489, 0.1273], ["Mo", 0.4139, 0.323, 0.0584], ["Se", 0.0789, 0.9897, 0.9939], ["Se", 0.0821, 0.9909, 0.1278], ["Mo", 0.5803, 0.6558, 0.0591], ["Se", 0.2462, 0.3228, 0.9923], ["Se", 0.2491, 0.3234, 0.1268], ["Mo", 0.7487, 0.9909, 0.0601], ["Se", 0.4136, 0.6568, 0.9926], ["Se", 0.4145, 0.6561, 0.1267], ["Mo", 0.5802, 0.1566, 0.0592], ["Se", 0.2469, 0.8212, 0.9937], ["Se", 0.2482, 0.8236, 0.1279], ["Mo", 0.7457, 0.4904, 0.0595], ["Se", 0.4135, 0.1549, 0.9919], ["Se", 0.4142, 0.1573, 0.1265], ["Mo", 0.9146, 0.8233, 0.0611], ["Se", 0.5808, 0.4902, 0.9914], ["Se", 0.5786, 0.4891, 0.1259], ["Mo", 0.9145, 0.3238, 0.0602], ["Se", 0.5811, 0.9895, 0.9928], ["Se", 0.581, 0.991, 0.127], ["O", 0.3061, 0.2787, 0.4144], ["O", 0.2176, 0.1401, 0.7189], ["O", 0.5486, 0.0803, 0.6621], ["Hf", 0.6646, 0.6503, 0.768], ["O", 0.1939, 0.9437, 0.8779], ["Hf", 0.1679, 0.8042, 0.3228], ["Hf", 0.1552, 0.3199, 0.395], ["N", 0.0903, 0.3124, 0.4814], ["Pr", 0.7718, 0.0461, 0.3951], ["Hf", 0.3907, 0.566, 0.7212], ["O", 0.1422, 0.6806, 0.3934], ["O", 0.8638, 0.8303, 0.4648], ["O", 0.9919, 0.0145, 0.6626], ["Pr", 0.9026, 0.4851, 0.242], ["N", 0.9157, 0.4135, 0.5167], ["Pr", 0.0312, 0.0548, 0.481], ["Pr", 0.5801, 0.4947, 0.614], ["Pr", 0.0487, 0.5769, 0.582], ["O", 0.3912, 0.2728, 0.6259], ["O", 0.5685, 0.8523, 0.4268], ["Hf", 0.3573, 0.0799, 0.433], ["O", 0.7065, 0.1418, 0.3293], ["O", 0.7811, 0.9805, 0.8849], ["Hf", 0.1373, 0.7322, 0.8392], ["O", 0.2836, 0.7954, 0.5912], ["N", 0.4941, 0.2486, 0.4813], ["O", 0.6414, 0.6064, 0.4639], ["Hf", 0.0134, 0.5208, 0.4438], ["O", 0.7214, 0.7488, 0.8362], ["O", 0.1736, 0.635, 0.4928], ["O", 0.0536, 0.5265, 0.858], ["Hf", 0.3298, 0.1409, 0.3063], ["O", 0.1495, 0.1593, 0.5627], ["Pr", 0.7714, 0.8806, 0.6485], ["Hf", 0.5214, 0.024, 0.5874], ["N", 0.6898, 0.1812, 0.5601], ["O", 0.4695, 0.1156, 0.3673], ["Pr", 0.8122, 0.4415, 0.8529], ["O", 0.4002, 0.9871, 0.7423], ["O", 0.5411, 0.2415, 0.2839], ["Pr", 0.7885, 0.2554, 0.6565], ["Hf", 0.485, 0.4094, 0.4493], ["Pr", 0.5361, 0.7816, 0.8609], ["N", 0.1367, 0.1227, 0.2861], ["O", 0.6769, 0.3904, 0.6723], ["Hf", 0.337, 0.2096, 0.5483], ["Hf", 0.6644, 0.2794, 0.3591], ["Pr", 0.8948, 0.5745, 0.7186], ["O", 0.6674, 0.2086, 0.8492], ["O", 0.4387, 0.5773, 0.6408], ["O", 0.9486, 0.2248, 0.6072], ["N", 0.3605, 0.9173, 0.4648], ["O", 0.8204, 0.052, 0.4957], ["Hf", 0.0807, 0.4471, 0.7883], ["O", 0.5838, 0.4171, 0.3767], ["Hf", 0.231, 0.8076, 0.7175], ["Pr", 0.6522, 0.8135, 0.5039], ["O", 0.3907, 0.3448, 0.2744], ["Hf", 0.1712, 0.2227, 0.7863], ["O", 0.1453, 0.8716, 0.7781], ["N", 0.1123, 0.6327, 0.2795], ["O", 0.8729, 0.5807, 0.4454], ["O", 0.7098, 0.4977, 0.2182], ["O", 0.5767, 0.8788, 0.5977], ["Hf", 0.5535, 0.9274, 0.7219], ["Hf", 0.0437, 0.9413, 0.7255], ["O", 0.2064, 0.0163, 0.3731], ["O", 0.2137, 0.5113, 0.5853], ["Pr", 0.7768, 0.6712, 0.3795], ["O", 0.744, 0.7285, 0.5756], ["Hf", 0.919, 0.2402, 0.5301], ["O", 0.3078, 0.5466, 0.4276], ["N", 0.3544, 0.2388, 0.823], ["O", 0.9885, 0.7949, 0.335], ["Hf", 0.2664, 0.4824, 0.5081], ["O", 0.7201, 0.482, 0.5464], ["N", 0.2047, 0.3924, 0.7366], ["Pr", 0.8105, 0.1228, 0.806], ["Hf", 0.1988, 0.5709, 0.3339], ["O", 0.3614, 0.0432, 0.5719], ["N", 0.0013, 0.0317, 0.7888], ["O", 0.7792, 0.4575, 0.3189], ["O", 0.6071, 0.7735, 0.7159], ["O", 0.3327, 0.8061, 0.8642], ["Hf", 0.7031, 0.3194, 0.5055], ["Hf", 0.2296, 0.8711, 0.5264], ["O", 0.4668, 0.6168, 0.7966], ["O", 0.627, 0.6274, 0.3042], ["N", 0.5792, 0.946, 0.8004], ["O", 0.8391, 0.7611, 0.7215], ["O", 0.7523, 0.0611, 0.7097], ["N", 0.3583, 0.7803, 0.3431], ["O", 0.8114, 0.8938, 0.3441], ["Pr", 0.4978, 0.9762, 0.292], ["Hf", 0.8308, 0.6682, 0.5103], ["Pr", 0.4404, 0.0348, 0.8349], ["Pr", 0.9407, 0.8887, 0.8642], ["N", 0.0095, 0.1224, 0.3939], ["Hf", 0.365, 0.7581, 0.4263], ["Hf", 0.3859, 0.6952, 0.6019], ["O", 0.9607, 0.4722, 0.6597], ["O", 0.2335, 0.419, 0.3226], ["O", 0.4249, 0.6861, 0.5243], ["Hf", 0.0158, 0.9895, 0.3399], ["O", 0.0772, 0.7904, 0.6771], ["O", 0.0413, 0.4203, 0.3819], ["O", 0.5137, 0.4847, 0.7199], ["N", 0.2992, 0.9679, 0.2747], ["O", 0.0241, 0.7541, 0.5378], ["O", 0.0607, 0.2828, 0.8299], ["O", 0.7447, 0.2706, 0.4303], ["O", 0.8868, 0.3633, 0.7709], ["O", 0.37, 0.7467, 0.6909], ["Pr", 0.4629, 0.2334, 0.7077], ["O", 0.8859, 0.2848, 0.227], ["O", 0.7262, 0.5169, 0.7874], ["Pr", 0.1467, 0.2437, 0.6455], ["O", 0.2179, 0.0319, 0.4941], ["O", 0.9515, 0.6923, 0.8611], ["Hf", 0.5986, 0.4422, 0.2812], ["N", 0.1381, 0.6424, 0.7633], ["N", 0.3941, 0.4083, 0.525], ["H", 0.3338, 0.3815, 0.2894], ["H", 0.6667, 0.7189, 0.2912], ["H", 0.1421, 0.199, 0.2637], ["H", 0.897, 0.2236, 0.2501], ["H", 0.7949, 0.0354, 0.9163], ["H", 0.3338, 0.2056, 0.8621], ["H", 0.429, 0.3377, 0.8258], ["H", 0.2104, 0.9399, 0.9157]]}, "definitions": "The barrier for holes is the channel's valence edge less the insulator's, and that for electrons is the insulator's conduction edge less the channel's. By our own rule, the glass's valence edge passes over one filled level for every 20 anions, which in oxides usually puts it 0.2 to 0.7 eV under the highest, and with nitrogen can put it further. Its conduction edge passes over up to as many empty levels that are spread over fewer than ten atoms.", "run_times": ["r²SCAN and HSE06 on the channel in our DFT code, 2 runs (3 to 12 atoms): 10 to 58 s each on 16 vCPUs (AMD EPYC).", "melt, quench and vibrations of the glass with PET-MAD, 6 runs (100 atoms): 880 to 1,924 s each on 4 vCPUs (AMD EPYC, Intel Xeon).", "r²SCAN relaxation of the glass in our DFT code, 6 runs (100 atoms): 159 to 1,098 s each on 16 vCPUs (AMD EPYC).", "levels of the glass in our DFT code, once with HSE06 and twice with dielectric-dependent PBE0, 6 runs (100 atoms): 478 to 856 s each on 16 vCPUs (AMD EPYC, Intel Xeon).", "melt and quench of the film with PET-MAD, 16 runs (130 atoms): 857 to 2,210 s each on 4 vCPUs (AMD EPYC, Intel Xeon).", "relaxation of the sheet on the film with PET-MAD and D3, 16 runs (166 atoms): 291 to 896 s each on 4 vCPUs (AMD EPYC, Intel Xeon).", "r²SCAN+rVV10 relaxation of the stack in our DFT code, 16 runs (166 atoms): 149 to 264 s each on 16 vCPUs (AMD EPYC, Intel Xeon)."]}